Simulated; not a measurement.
{"formula": "Ba4Ti3O10", "space_group": "Fmm2", "property": "point defect", "of": {"defect": "C on O's site", "site": ["O", "8d", 0.244, 0, 0.2691]}, "method": {"name": "r²SCAN supercell at one k-point, searched from several starting structures in PBEsol, relaxed in VASP, given its energies by single points in our DFT code, corrected for its size, and set against HSE06's band edges", "program": "VASP 6.6.1 for the supercells' structures, with our DFT code for their energies, our DFT code for the band edges and the permittivity, and pydefect 0.10.1 for the correction", "known_error": "Twenty-four acceptors' levels were 0.26 eV from measured ones on average, and mostly too deep; formation energies were 0.5 eV off for Schottky and Frenkel pairs, nearly all in halides, and a like calculation of neutral oxygen vacancies was 0.8 eV off. All those tests but the oxygen vacancies' had VASP's energies for the supercells, and not our DFT code's. The cells weren't relaxed again in our DFT code, which would usually change the energies only slightly. A capture's relaxation and emission peak are more sensitive to that."}, "notes": ["The remaining notes are on the crystal's structure and ground state.", "The gap in r²SCAN is typically 20 to 30% too narrow, by our tests."], "structure": {"cell": {"a": 5.701, "b": 29.168, "c": 5.722}, "sites": [["Ba", "8c", 0, 0.0677, 0], ["Ba", "8c", 0, 0.2016, 0.0016], ["Ti", "4a", 0, 0, 0.4855], ["Ti", "8c", 0, 0.1374, 0.4879], ["O", "8c", 0, 0.068, 0.5158], ["O", "8c", 0, 0.2036, 0.5152], ["O", "8d", 0.244, 0, 0.2691], ["O", "16e", 0.2446, 0.1369, 0.2669]], "relaxed_in": "r²SCAN", "starting_structure": "a calculated one from the Materials Project"}, "values": {"host_band_gap_eV": 3.84, "stable_charges": [4, 0, -1, -2], "further_charges_may_be_stable": true, "transition_levels": [{"charges": "+4/0", "above_valence_band_eV": 2.64, "below_conduction_band_eV": 1.2}, {"charges": "0/-1", "above_valence_band_eV": 2.8, "below_conduction_band_eV": 1.04}, {"charges": "-1/-2", "above_valence_band_eV": 2.82, "below_conduction_band_eV": 1.03}], "formation_energy_with_fermi_level_at_valence_band_top_eV": {"+4": -6.68, "+3": -3.95, "+2": null, "+1": 1.34, "0": 3.88, "-1": 6.68, "-2": 9.5}, "formation_energy_with_fermi_level_in_mid_gap_eV": null, "growth_for_these_energies": {"favours_the_defect": "most", "chemical_potentials_from_elements_at_0_K_eV": {"C": 0.0, "O": -4.56}, "in_equilibrium_with": ["elemental C", "solid Ba₂TiO₄ from the Materials Project", "solid BaTiO₃ from the Materials Project", "solid TiC from the Materials Project"]}, "unpaired_electrons": {"+4": 0, "0": 2, "-1": 1, "-2": 0}}, "ground_state": {"method": "r²SCAN", "program": "our DFT code", "energy_above_hull_meV_per_atom": 3, "magnetic_order": "none"}, "notes_on_the_results": {"notes": ["Charges from +4 to −2 were calculated, in a supercell of 85 atoms whose images lie 9.0 Å apart. There, at one mean-value k-point, away from Γ, VASP relaxed 29 defect structures with PBEsol, and then, with r²SCAN, the best at each charge that the defect held. A relaxation stops, often at its first step in the second functional, once it is predicted to gain under 4 meV more in the first or 8 meV in the second, and that gain is counted. One that runs out of steps may have up to 50 meV left. The size correction (after Kumagai and Oba) uses a static permittivity of 29 to 44 by axis. Of three sites it is on the one that is lowest at a charge of −2, by 0.07 and 0.11 eV in PBEsol. Its other charges were started only there, and on another site its levels may differ. Of the four sites that O has, only three were calculated.", "Aligned by the mean electrostatic potential, HSE06's valence-band top lies 0.72 eV below r²SCAN's, and its conduction-band bottom 0.43 eV above r²SCAN's, whose gap is 2.69 eV with the supercell's settings. Unless it is said below, a deep level stays put while those edges move, so its depth changes by that edge's shift.", "The formation energies and levels are from single points in our DFT code with r²SCAN, at the same k-point, on the structures that VASP relaxed: the perfect cell's and the defect's at charges of +4, +3, +2, +1, 0, −1 and −2. The elements' energies are our DFT code's too, as the chemical potentials are. The structures, the spins, the orbitals that decide which states count and the relaxation that follows a capture are VASP's. So are r²SCAN's own gap and band edges above, and the energy by which the perfect crystal traps a carrier, which therefore compares only roughly with the energies here.", "The level (+4/0) takes more than one electron at once, but a charge between may be stable, so a negative U isn't shown.", "At a charge of −2, it has 2 Ti at 1.90 Å, where O had 2 Ti at 1.86 to 2.18 Å. At a charge of −1, with one unpaired electron and 58% of the atoms' spin on one C, it has 2 Ti at 2.00 Å and 4 Ba at 2.82 to 2.89 Å, where O had 2 Ti at 1.86 to 2.18 Å and 4 Ba at 2.79 to 2.86 Å. At a charge of 0, with two unpaired electrons and 61% of the atoms' spin on one C, it has 2 Ti at 2.09 to 2.13 Å and 4 Ba at 2.81 to 2.91 Å, where O had 2 Ti at 1.86 to 2.18 Å and 4 Ba at 2.79 to 2.86 Å. At a charge of +4, it has 2 O at 1.28 Å and 1 Ti at 1.99 Å, where O had 2 Ti at 1.86 to 2.18 Å (of which 1 Ti is now 4.13 Å away), and lies 2.1 Å off the site, and one Ti atom has moved 0.8 Å off its site.", "At a charge of +2 it or the atoms near it can rearrange, but the best such structure that was found didn't come out stable: it has 1 O at 1.28 Å and 1 Ti at 2.25 Å, where O had 2 Ti at 1.86 to 2.18 Å (of which 1 Ti is now 2.14 Å away), and one O atom has moved 1.5 Å towards the defect's site.", "These energies put the crystal 3 meV per atom above its competing phases of other formulas, which is within the functional's error, so it is taken as level with them, which narrows the chemical potentials' range or fixes them.", "O₂ is taken as no richer than at 1000 K and 1 bar, and all else is at 0 K. With the Fermi level near enough to the valence-band top its energy is below zero, so it would form until it had pushed the Fermi level back.", "The charge −1 is stable by only 0.01 eV, which is within this method's error, so it may not be stable at all. No charge more positive than +4 was calculated, though it may reach one, so a level may be missing, and the formation energy too high. Each charge's spin was chosen at a k-point that splits degenerate levels, and in PBEsol unless another came close there, so a higher one may be the true one. At a charge of +4 it has moved so far that it is really an interstitial beside a vacancy. Only the nearest neighbours are listed, so longer bonds may be left out. In such a compound of Ti, HSE06's gap may be too wide as well as too narrow, and the levels' depths err with it. The edges' error also passes into the formation energies of charged states, and of those with a shallow or localised carrier.", "With two or more holes, this defect may have a lower structure than the search found, since the atoms around it can then bond or move in more ways than were tried. So the values that this is likeliest to change aren't given, and the others are for the structures that were found."]}, "run_times": {"this_property": ["Our DFT code, r²SCAN single point, 9 runs: from 17 s (17 atoms, 40 k-points) to 3.1 min (85 atoms, 1 k-point, spin-polarised, charged cell) on 4 vCPUs, summing to 14 min.", "Our DFT code, HSE06 single point with band energies (17 atoms, 49 k-points, bands at 4 k-points): 2.2 min on 16 vCPUs (AMD EPYC).", "Our DFT code, r²SCAN single point with band energies (17 atoms, 81 k-points, bands at 4 k-points): 24 s on 4 vCPUs (AMD EPYC).", "Our DFT code, r²SCAN DFPT Γ-point phonons, permittivity and Born charges with their ground state (17 atoms, 60 k-points, further k-points of its own for the field's response): 45 s on 16 vCPUs (AMD EPYC).", "pydefect, finite-size charge corrections, 33 runs: 2 to 4 s each on 4 vCPUs, summing to 95 s.", "Its runs, timed or not, include those on the perfect crystal, and any on an element, but not those behind its hull of competing phases."]}}